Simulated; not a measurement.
{"material": "amorphous Ge₄₈As₁₃Te₃₉", "nominal_atomic_percent": {"As": 13.0, "Ge": 48.0, "Te": 39.0}, "how_its_cells_were_made": "A learned potential (a NEP) cooled 6 melts of about 100 atoms (starting temperature 1200 K) at 0.7 K/ps, under 0.3 GPa, and another, PET-MAD, annealed them. VASP, in r²SCAN+rVV10 without spin, then relaxed each glass's atoms and volume at 0 K. The melts were cooled under a load, which was chosen to bring six trial glasses near their measured densities. So fast a quench leaves more disorder than a real glass has, and the composition may really crystallise or unmix.", "cell": "Number 4 of 6. One cell's values scatter about the glass's.", "atoms_in_the_cell": {"As": 14, "Ge": 49, "Te": 40}, "structure": {"method": "A learned potential's quench, last relaxed in r²SCAN+rVV10 by our DFT code.", "cubic_cell_side_angstrom": 14.323, "positions_angstrom": {"As": [[12.19, 7.71, 7.17], [9.77, 5.12, 0.89], [11.53, 2.91, 12.78], [11.42, 10.03, 10.57], [13.15, 6.59, 9.19], [0.23, 8.48, 12.64], [11.24, 13.06, 12.01], [1.03, 6.65, 8.03], [11.12, 2.4, 3.5], [8.84, 1.53, 10.32], [0.93, 14.12, 3.42], [7.8, 9.65, 0.31], [3.02, 11.39, 5.87], [5.28, 0.22, 4.68]], "Ge": [[1.82, 4.27, 13.77], [11.91, 10.44, 3.12], [5.98, 9.15, 1.89], [3.41, 1.48, 5.81], [10.59, 9.01, 8.53], [1.31, 1.55, 10.92], [7.89, 2.56, 12.44], [2.56, 12.17, 11.61], [11.88, 12.27, 9.74], [13.01, 1.81, 0.05], [4.86, 3.28, 6.8], [13.13, 6.47, 13.34], [8.67, 3.67, 8.91], [7.85, 13.58, 9.7], [4.55, 5.64, 6.17], [6.28, 10.74, 3.75], [1.38, 0.78, 7.33], [5.06, 3.99, 3.37], [9.62, 2.62, 14.31], [3.79, 8.81, 6.87], [10.06, 0.87, 1.82], [4.39, 7.58, 13.31], [13.51, 8.78, 10.34], [1.3, 13.19, 5.72], [9.9, 8.0, 0.79], [2.58, 3.74, 10.02], [12.89, 3.27, 2.02], [0.56, 3.84, 3.29], [4.35, 12.36, 4.05], [6.56, 6.6, 4.99], [9.92, 12.81, 8.4], [11.12, 1.07, 11.24], [9.84, 5.26, 10.88], [10.33, 6.03, 7.1], [4.31, 12.36, 7.78], [2.84, 10.08, 10.4], [12.07, 13.95, 4.89], [2.16, 1.97, 3.76], [8.04, 0.09, 3.3], [14.1, 12.91, 8.8], [8.71, 5.4, 5.27], [2.55, 8.01, 11.72], [0.03, 10.33, 0.18], [2.54, 6.26, 9.94], [5.64, 13.82, 11.36], [12.66, 6.98, 3.16], [12.23, 5.5, 1.2], [9.44, 4.19, 3.16], [8.59, 12.22, 0.69]], "Te": [[6.47, 9.1, 5.88], [4.59, 12.13, 13.16], [13.73, 1.66, 5.68], [6.43, 13.6, 6.85], [5.46, 1.71, 12.88], [0.89, 9.99, 8.65], [0.06, 4.79, 11.78], [10.88, 7.35, 12.33], [6.76, 8.6, 12.47], [4.34, 4.84, 13.05], [2.57, 12.49, 2.12], [8.7, 12.3, 11.92], [6.4, 13.57, 1.35], [3.57, 9.14, 0.92], [3.89, 2.2, 1.82], [7.57, 3.07, 6.35], [8.78, 11.57, 3.49], [7.27, 2.88, 2.4], [12.22, 13.88, 1.04], [7.54, 5.12, 12.25], [14.29, 8.99, 3.03], [1.6, 5.66, 1.64], [5.22, 10.42, 9.33], [2.86, 7.08, 4.9], [1.33, 4.04, 7.67], [13.45, 5.31, 5.01], [3.28, 14.03, 9.77], [10.17, 0.36, 6.67], [11.12, 3.69, 7.81], [8.75, 7.1, 9.08], [13.34, 11.96, 6.26], [4.88, 6.78, 8.6], [11.6, 10.28, 0.33], [10.38, 8.22, 3.75], [0.21, 12.59, 12.55], [1.29, 1.6, 13.74], [5.08, 3.05, 9.38], [13.18, 1.35, 9.62], [6.37, 6.58, 2.37], [9.57, 10.71, 6.91]]}}, "density": {"method": "The volume that VASP's r²SCAN+rVV10 gave after the learned potential's quench.", "known_error": "It was about 4% under the measured density in 32 chalcogenide glasses and films.", "g_per_cm3": 5.49}, "thermal_conductivity": {"method": "Calculated by the harmonic theory of Allen and Feldman, in r²SCAN+rVV10 without spin, by our plane-wave PAW DFT code. That relaxed the cell's atoms again at its volume, to 0.003 eV/Å, and found its force constants by perturbation theory, at 300 eV and Γ. They were interpolated to 4×4×4 wavevectors. The long-ranged forces of the Born charges are left out in this cell, where the filled and empty levels at that k-point, which may be a defect's, lie within 0.5 eV, and the levels there are smeared by 0.05 eV. A mode's diffusivity sums its couplings to the others by the heat flux, and we gave that sum's delta function a Gaussian's standard deviation of 0.36 meV, which is four spacings of the lower half of the modes. The modes have Bose–Einstein statistics, and the structure is frozen at every temperature. Anharmonicity, the long free paths of sound waves, any electrons' heat and a film's interfaces are left out.", "known_error": "It usually reads low, and it failed its check on changes. For about 35 chalcogenide glasses and films at room temperature, it gave a median of about 0.75 of the measured value, and 0.6 to 1.15 for eight in ten. Most bulk selenides read about 0.7, as did Ge₂Sb₂Te₅, the best-measured film, while one laboratory's films and two Te-rich glasses mostly read high. It followed the changes among bulk Ge–Ga–Se glasses, but among like tellurides it did worse than assuming none. Other temperatures are unchecked, and many such glasses soften or crystallise below 600 K.", "at_300_k_w_per_m_k": 0.173, "along_x_y_and_z_at_300_k_w_per_m_k": [0.171, 0.188, 0.16], "by_temperature_w_per_m_k": {"100 K": 0.158, "150 K": 0.167, "200 K": 0.17, "250 K": 0.172, "300 K": 0.173, "400 K": 0.174, "500 K": 0.174, "600 K": 0.175}}, "run_times": ["r²SCAN+rVV10 relaxation, perturbation theory and Allen–Feldman sums in our DFT code (103 atoms): 978 s on 16 vCPUs (AMD EPYC)."]}